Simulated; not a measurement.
{"formula": "Sb2AsSe2", "space_group": "C2/m", "property": "electric field gradients and quadrupole couplings", "method": {"name": "r²SCAN+rVV10", "program": "dft", "known_error": "In our tests on 74 crystals, 83 quadrupole couplings of various elements lay typically 10% from the measured ones, and within 25% four times in five, though small ones can be far off."}, "notes": ["The gradients are for atoms at rest. Vzz is the tensor's principal value of largest size. A coupling is the size of eQVzz/h, for the isotope's tabulated quadrupole moment Q (Stone, IAEA, INDC(NDS)-0833, 2021). A site's number counts its element's sites in the structure's order.", "Spin–orbit coupling is left out, which can move the gradients at and beside Sb. In our tests it moved some heavy elements' by next to nothing, and Bi's in Bi₂Se₃ by over half.", "The remaining notes are on the crystal's structure and ground state.", "The ground state's two gaps alone don't show whether spin–orbit coupling has inverted the bands."], "caution": "Some of these results are doubtful; see the notes after them.", "structure": {"cell": {"a": 11.145, "b": 4.035, "c": 12.979, "beta": 114.29}, "sites": [["Sb", "4i", 0.0875, 0, 0.3982], ["Sb", "4i", 0.288, 0, 0.837], ["As", "4i", 0.1145, 0, 0.0116], ["Se", "4i", 0.328, 0, 0.4208], ["Se", "4i", 0.4804, 0, 0.77]], "relaxed_in": "r²SCAN+rVV10", "starting_structure": "a calculated one, made by putting other elements into a structure from the Materials Project or the Crystallography Open Database and relaxing it with the learned potential PET-OMat"}, "values": {"sites": {"Sb1": {"Vzz_1e21_V_per_m2": -17.5, "asymmetry": 0.06, "isotope": "121Sb", "quadrupole_coupling_size_MHz": 230, "highest_NQR_line_MHz": 68.8}, "Sb2": {"Vzz_1e21_V_per_m2": 24.7, "asymmetry": 0.88, "isotope": "121Sb", "quadrupole_coupling_size_MHz": 324, "highest_NQR_line_MHz": 87.4}, "As": {"Vzz_1e21_V_per_m2": -9.66, "asymmetry": 0.67, "Vzz_axis": "at 62° to its shortest bond (to As)", "isotope": "75As", "quadrupole_coupling_size_MHz": 72.6, "highest_NQR_line_MHz": 38.9}, "Se1": {"Vzz_1e21_V_per_m2": 21.2, "asymmetry": 0.26}, "Se2": {"Vzz_1e21_V_per_m2": 16.1, "asymmetry": 0.37}}}, "ground_state": {"method": "r²SCAN+rVV10", "program": "dft", "energy_above_hull_meV_per_atom": 0, "magnetic_order": "none"}, "notes_on_the_results": {"notes": ["By Löwdin's projections, As's p orbital along the axis of Vzz holds 1.25 electrons, and the two across it 1.04 each on average. These counts move charge from anions to cations, so they compare only between sites with like neighbours, and to about 0.03 electron. They can explain a change of tens of percent in a gradient, but no smaller one.", "Where the asymmetry is near 1, Vzz's sign and axis say little.", "The remaining notes are on the crystal's structure and ground state.", "In r²SCAN+rVV10, a gap as narrow as this crystal's is often half the real one, or less."]}, "run_times": {"this_property": ["r²SCAN+rVV10 single point with electric field gradients (10 atoms, 180 k-points): 10 s on 16 vCPUs (AMD EPYC).", "r²SCAN+rVV10 single point (10 atoms, 180 k-points): 14 s on 16 vCPUs (AMD EPYC).", "Together these used 6.4 vCPU-minutes."]}}